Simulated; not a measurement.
{"formula": "Na14Mn2O9", "space_group": "P-3", "property": "surface energy and band edges", "of": {"face": "(1 0 -1 0)", "termination": "Na, with NaO at 0.10 Å beneath it as cut"}, "method": {"name": "r²SCAN+U (U = 1.7 eV on Mn) on a slab, with HSE06 for the band edges that are marked so", "program": "dft", "known_error": "Magnets with a gap are untested, and on ten faces of other crystals ionisation energies were on average 0.8 eV too low in r²SCAN and 0.4 eV off in HSE06, and up to 1.7 and 1.1 too low. No slab in those tests had a U."}, "notes": ["The slab was started in the crystal's magnetic order, and no other was tried at the face.", "The band edges are the crystal's own, and leave out the face's states in the gap.", "The moments are sizes, for each element's outermost atoms, however deep those lie. Each is within a sphere whose radius is about 0.4 of its atom's shortest bond, so a change in that bond at the face changes the value by that alone.", "The cut breaks 13.0 Na–O (2.33 to 2.44 Å) and 3.3 Mn–O (2.08 Å) bonds per nm², for the two new faces together.", "With a U, the d or f electrons at a face may have several states, and no other was sought.", "The slab is bare and stoichiometric. A learned potential (PET-OMat) chose its cut and starting positions, from which r²SCAN+U relaxed it, with its middle held. A reconstruction may have been missed.", "The remaining notes are on the crystal's structure and ground state.", "In our tests on oxides of divalent Mn or Ni, the gap in r²SCAN with a U was mostly too narrow, by up to 1.8 eV.", "r²SCAN+U can choose the wrong magnetic order, or give one to a crystal that really has none."], "values": {"surface_energy_J_per_m2": 0.72, "ionisation_energy_eV": 2.81, "electron_affinity_eV": 1.65, "ionisation_energy_hse06_eV": 3.24, "electron_affinity_hse06_eV": 1.27, "gap_at_face_eV": 0.96, "empty_surface_states_below_conduction_bottom_eV": 0.19, "tensile_surface_stress_averaged_over_directions_N_per_m": 0.4, "outer_atoms_move_out_from_slab_middle_A": {"Na": 0.08}, "moment_within_spheres_of_topmost_atoms_μB": {"Mn": 3.81}, "their_moment_within_spheres_in_the_crystal_μB": {"Mn": 4.01}}, "structure": {"cell": {"a": 6.625, "c": 9.287}, "sites": [["Na", "2c", 0, 0, 0.2522], ["Na", "6g", 0.0398, 0.36, 0.0912], ["Na", "6g", 0.0663, 0.6901, 0.4088], ["Mn", "2d", "1/3", "2/3", 0.7379], ["O", "1a", 0, 0, 0], ["O", "2d", "1/3", "2/3", 0.9615], ["O", "6g", 0.0525, 0.6953, 0.6625]], "relaxed_in": "r²SCAN+U (U = 1.7 eV on Mn)", "starting_structure": "a measured one from the Crystallography Open Database", "slab": {"atoms": 75, "thickness_A": 17.2, "surface_cell": {"a": 6.63, "b": 9.29, "gamma": 90.0}}}, "ground_state": {"method": "r²SCAN+U", "program": "dft", "energy_above_hull_meV_per_atom": 0, "magnetic_order": "ferromagnetic"}, "notes_on_the_results": {"notes": ["Another cut of this face gives 0.7 J/m², as the mean of its two sides."]}, "run_times": {"this_property": ["The learned potential PET-OMat, first guess at the structure, which DFT may not use (25 atoms): 12 s on 4 vCPUs (AMD EPYC).", "The learned potential PET-OMat, screening and relaxations of candidate slabs, 5 runs: from 8 s (at most 96 atoms) to 23 min (at most 200 atoms, 8 faces) on 16 vCPUs, summing to 32 min.", "r²SCAN+U relaxation in a fixed cell, 8 runs (spin-polarised, cell with vacuum): from 17 s (50 atoms, 9 k-points, 4 steps) to 2.6 min (150 atoms, 4 k-points, 3 steps) on 16 vCPUs (AMD EPYC), summing to 10 min.", "r²SCAN+U single point, 17 runs (spin-polarised): from 15 s (25 atoms, 100 k-points) to 3.1 min (100 atoms, 9 k-points, cell with vacuum) on 16 vCPUs (AMD EPYC), summing to 19 min.", "r²SCAN+U single point with band energies, 4 runs (spin-polarised, cell with vacuum): from 46 s (75 atoms, 25 k-points, bands at 8 k-points) to 6.5 min (150 atoms, 9 k-points, bands at 14 k-points) on 16 vCPUs (AMD EPYC), summing to 14 min.", "r²SCAN+U single point with band energies (25 atoms, 24 k-points, bands at 1 k-point, spin-polarised): 16 s on 4 vCPUs (AMD EPYC).", "HSE06 single point with band energies (25 atoms, 24 k-points, bands at 1 k-point, spin-polarised): 69 s on 16 vCPUs (AMD EPYC).", "HSE06 single point, 4 runs (spin-polarised, cell with vacuum): from 3.0 min (50 atoms, 9 k-points) to 10 min (100 atoms, 4 k-points) on 16 vCPUs (AMD EPYC), summing to 20 min.", "Together these used 26 vCPU-hours.", "These runs were for 4 cuts of its faces together."]}}